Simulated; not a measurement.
{"formula": "IrB", "space_group": "Cmcm", "property": "optical response and colour of a metal", "method": {"name": "r²SCAN", "program": "dft", "known_error": "In our tests on 21 metals, its reflectance near 633 nm missed the measured one by 4 percentage points in the median, but by 19 to 28 in copper, TiN and AuAl₂, and in an earlier test by 38 in VN."}, "notes": ["The spectrum is that of independent particles, without local fields or spin–orbit coupling. The free electrons' damping isn't calculated, but taken as 0.1 eV. The transitions between bands are smeared by 0.1 eV, and their lifetimes, which would smooth peaks and dips, are left out.", "A reflectance is a flat surface's at normal incidence, and the colour is that of its mirror reflection in daylight. They and ε are means over polarisations. The film is free-standing and has that mean ε, and the sunlight is AM1.5G. The sphere is far smaller than the wavelength, and a value for a range is a mean over photon energy.", "The lowest plasmon is taken as the first energy at which ε₁ rises through zero with an ε₂ under 2, or under 5 if that zero is sharp."], "caution": "The crystal's structure or ground state is in some doubt; see the notes after the results.", "values": {"unscreened_plasma_energy_of_free_electrons_eV": 3.68, "least_unscreened_plasma_energy_over_polarisations_eV": 2.87, "polarisation_of_plasmon_and_onset": "along a", "lowest_plasmon_eV": null, "interband_onset_eV": null, "reflectance_percent": {"450 nm": 48, "550 nm": 48, "633 nm": 47, "650 nm": 47}, "permittivity_at_633_nm": {"ε1": 18, "ε2": 17}, "interband_ε2": {"0.5 eV": 6.9, "0.75 eV": 6.6, "1 eV": 6.7, "1.25 eV": 7.0, "1.5 eV": 11, "2 eV": 17, "3 eV": 20, "5 eV": 17}, "colour_CIELAB": {"L*": 75, "a*": 1, "b*": -1, "C*": 1}, "sunlight_absorbed_by_an_opaque_piece_percent": 54, "daylight_through_a_10_nm_film_percent": 23, "width_of_hyperbolic_range_eV": 0.0, "absorption_of_a_small_sphere_in_water_um2_per_um3": {"400 to 700 nm": 7.3, "700 to 1350 nm": 2.9}, "mean_interband_ε2_from_800_to_2500_nm": 7.4}, "structure": {"cell": {"a": 3.984, "b": 5.853, "c": 3.944}, "sites": [["Ir", "4c", 0, 0.2466, 0.25], ["B", "4c", 0, 0.6057, 0.25]], "relaxed_in": "r²SCAN", "starting_structure": "a calculated one from the Open Quantum Materials Database"}, "ground_state": {"method": "r²SCAN", "program": "dft", "energy_above_hull_meV_per_atom": 0, "magnetic_order": "none"}, "notes_on_the_results": {"notes": ["The free electrons' plasma energy is 3.68 eV (4.3 along a, 2.9 along b and 3.7 along c). The plasmon is given for light polarised along a, where the crystal conducts best. That polarisation's ε₁ first rises through zero at 0.85 eV, but with an ε₂ of 9.7 that is too damped to count as a plasmon. That polarisation has no plasmon up to 24 eV.", "Up to 8 eV, the mean ε₂ of the transitions between bands has local peaks of 20 at 2.9 eV and 17 at 5.0 eV. For light polarised along a, the ε₂ of the transitions between bands is already over 1 at 0.3 eV, the lowest energy that is looked at, so no onset is given.", "At 633 nm, depending on the polarisation, it reflects 51% along a, 42% along b and 49% along c, a contrast of 9 points.", "Between 0.5 and 5 eV, a small sphere of it in water absorbs with its most prominent peak at 0.77 eV, where its cross-section for each volume is 6.2 μm² per μm³ and ε is −5.2 + 11i for the polarisation that absorbs most. By 5 eV that cross-section has risen further, to 28. The sphere's plasmon needs ε₁ near −3.5 and a small ε₂.", "From 5.01 eV to 5.63 eV, ε₁ is negative for one polarisation and positive for another, and that is the widest of several such stretches. But to count as hyperbolic it has to be larger in size than ε₂ in both, and no such range is 0.05 eV wide. Within that stretch it comes nearest at 5.26 eV, where ε is 0.03 + 14i along a, −5.1 + 19i along b and 4.4 + 16i along c.", "The remaining notes are on the crystal's structure and ground state.", "Learned potentials relaxed some other structures of this formula and put them higher, and DFT didn't calculate them, so one may still be lower."]}, "run_times": {"this_property": ["r²SCAN single point with independent-particle optics (4 atoms, 1,296 k-points, 26 empty bands): 5.5 min on 4 vCPUs (AMD EPYC)."]}}